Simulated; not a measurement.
{"step": "Ta(NH3)F3* → Ta(NH3)F2* + F*", "face": "ε-TaN(10-11)", "about": "Part of a network of reactions for the thermal atomic layer deposition of TaN on itself. The slab was cut from the crystal at rev-vdW-DF2's lattice (a = 5.210, c = 2.913 Å), and is 9.2 Å thick, with its lowest 58% of atoms held and N outermost. In rev-vdW-DF2 it had the lowest surface energy of 12 endings with the film's own formula, of 4 low-index faces that aren't polar, each in its smallest cell. In rev-vdW-DF2's tests of this slab with Cl, CO and an adatom, a finer k-mesh than the energies' moved an energy of adsorption by up to 0.02 eV (0.7%), a wider cell (where the site was the same) by 0.006 eV (0.3%), and more held layers by 0.03 eV (1.1%), where the percentages are of those energies' mean size. Vibrations are taken on a rigid slab, so by the reduced mass the stretch of a bond to one of its N, other than H's, can be a quarter or more too low. The film is taken to be this form of the crystal, though it may grow in another, or be amorphous.", "method": "Plane-wave PAW DFT in our DFT code. rev-vdW-DF2 made the structures and vibrations, from starts that learned potentials proposed, and r²SCAN+rVV10, optB88-vdW and RPBE are single points on those structures. optB88-vdW is close kin to rev-vdW-DF2, so their agreement shows little, and RPBE has no dispersion, so it binds large fragments too weakly. A star marks what is adsorbed. Each fragment is alone in its cell on a clean face, where a film that grows is crowded and rough. Energies are electronic, with no zero-point energy unless they say so. The slab is Ta48N48, with its lowest 56 atoms held, in a cell of 1.12 nm² by 25 Å, with a dipole correction. Its k-mesh is 2×2 shifted for structures and 3×3 shifted for energies, which are extrapolated from a Gaussian smearing of 0.2 eV. Each energy had a search for lower electronic states. rev-vdW-DF2's also tested for a magnet, and the other methods have spin only where it found one. Wavenumbers are with the slab held still, so by the reduced mass the stretch of a bond to one of its atoms is too low, by up to about half where that atom is much the lighter. Reactants and products are each at their lowest found, and apart, from runs that aren't among those timed here. Atoms count as bonded within 1.22 times the sum of their covalent radii plus 0.1 Å, and hollows of different stacking aren't told apart.", "search": "The learned potential PET-MAD began 18 scans and 40 guesses with the bonds half made, and refined the lowest, which it also tried at 24 other places. Another learned potential climbed from 32 copies of the lowest tops. DFT tried 3 of the lowest paths, and a lower one may exist. Moves between sites and conformers are taken to be faster than the step. One calculator jumped between all these structures, which is the likely cause of any warning on its trajectory's energy.", "known_errors": ["Against 15 barriers of small molecules on Ru, Rh, Ir and NiAl, derived from measurements (three are those of functionals that match molecular beams, one of them RPBE), the mean absolute error was 0.41 eV (46% of the mean size) in rev-vdW-DF2, 0.50 (55%) in r²SCAN+rVV10, 0.35 (39%) in optB88-vdW and 0.16 (18%) in RPBE. On average rev-vdW-DF2 put the 7 from the gas 0.56 eV (77%) too low, the 5 splittings on the surface 0.29 eV (31%) too low and the 3 recombinations 0.28 eV (22%) too high. In rev-vdW-DF2, 29 differences between them of over 0.2 eV (0.87 on average) were 58% off, and 86% had the right sign. So rev-vdW-DF2 missed our pass mark (0.2 eV and 25%, with differences under 50% off and 85% right in sign). RPBE met it. Trends between faces are barely tested. No measured case had a halogen, a precursor or a large ligand, or was on Mo or a silicide.", "In all 26 whole reactions that were checked against tabulated enthalpies (of metal halides, carbonyls and RuO₄), all four methods put the way from the gaseous precursor to the film too far uphill, by a mean 1.6 to 1.9 eV a molecule (47% to 57% of the mean size). Their spread doesn't show this error, and how it's shared among the steps is unknown.", "A random 162 steps were searched again on PET-MAD alone, about three times as hard and from another seed. In rev-vdW-DF2 its top was over 0.1 eV lower (about 14% of a typical barrier) in 24, and that much higher in 11. Only 10 of the lower ones were converged saddles that lead to the products, and those were at most 0.5 eV lower.", "As a test of the program alone, VASP made r²SCAN+rVV10 single points on the same structures for 1099 steps of smaller fragments without spin. Its barriers differed from our DFT code's by a mean 0.004 eV (0.6% of their mean size), and by at most 0.03."], "outcome": "The top is a saddle that was converged on DFT's forces, with a negative curvature along its mode. DFT relaxations from its two sides gave the structures before and after it. Those could stop at 0.05 eV/Å, so either may be a shelf and no true minimum.", "top_above_the_reactants_eV": {"rev-vdW-DF2": 0.25, "r²SCAN+rVV10": 0.33, "optB88-vdW": 0.18, "RPBE": 0.02, "range": "0.31 eV, 159% of their mean size (0.15 eV without RPBE)"}, "reaction_energy_eV": {"rev-vdW-DF2": -0.69, "r²SCAN+rVV10": -0.69, "optB88-vdW": -0.71, "RPBE": -0.81, "range": "0.12 eV, 17% of their mean size (0.02 eV without RPBE)", "signs": "agree"}, "rates": {"about": "By transition-state theory, at kT/h over the highest in free energy of the top and the two sides, with no tunnelling, diffusion or count of equivalent paths. Where two fragments meet, a constant is per site, and is to be multiplied by both coverages. The adsorbate's atoms vibrate harmonically on a rigid slab, with imaginary modes and those under 50 cm⁻¹ raised to that, which understates the entropy of what is loosely bound.", "°C": [200, 300, 400], "forward": {"rev-vdW-DF2_zero_point_change_to_the_top_eV": -0.03, "rev-vdW-DF2_prefactor_over_the_top_at_300_°C_per_s": "2.2e+13", "log10_rate_constant_per_s": {"rev-vdW-DF2": [11.0, 11.4, 11.7], "r²SCAN+rVV10": [10.0, 10.6, 11.1], "optB88-vdW": [11.7, 12.0, 12.3], "RPBE": [13.0, 13.1, 13.1], "range": [3.0, 2.5, 2.0], "range_without_RPBE": [1.7, 1.4, 1.2]}}, "backward": {"rev-vdW-DF2_zero_point_change_to_the_top_eV": -0.01, "rev-vdW-DF2_prefactor_over_the_top_at_300_°C_per_s": "8.1e+12", "log10_rate_constant_per_s": {"rev-vdW-DF2": [3.1, 4.8, 6.0], "r²SCAN+rVV10": [2.1, 4.0, 5.4], "optB88-vdW": [3.6, 5.2, 6.4], "RPBE": [3.8, 5.4, 6.5], "range": [1.7, 1.4, 1.1], "range_without_RPBE": [1.5, 1.2, 1.0]}}}, "in_rev-vdW-DF2": {"apart": {"Ta(NH3)F3*": "Ta to 2 N and 4 Ta; F to 1 Ta (×2)", "Ta(NH3)F2*": "Ta to 2 N and 4 Ta; F to 1 Ta", "F*": "F to 1 Ta"}, "along_the_path": {"before": {"eV_against_the_top_on_the_structures_mesh": -0.06, "parting_Ta1–F2_Å": 2.25, "bonded": "Ta to 1 N and 4 Ta; F to 1 Ta (×2)"}, "top": {"eV_against_the_top_on_the_structures_mesh": 0.0, "parting_Ta1–F2_Å": 2.72, "bonded": "Ta to 1 N and 4 Ta; F to 1 Ta (×2)"}, "after": {"eV_against_the_top_on_the_structures_mesh": -0.01, "parting_Ta1–F2_Å": 3.07, "bonded": "Ta to 1 N and 4 Ta; F to 1 Ta (×2)"}}, "at_the_top": {"bonds_to_the_slab_Å": {"Ta1–N(s)": [2.08], "Ta1–Ta(s)": [2.76, 2.98, 3.31, 3.37], "F2–Ta(s)": [1.97], "F4–Ta(s)": [2.14]}, "own_bonds_Å": {"Ta1–F3": 1.9, "Ta1–F4": 2.06, "Ta1–N5": 2.31, "N5–H6": 1.03, "N5–H7": 1.03, "N5–H8": 1.02}, "bader_charge_e": -0.36, "bader_charges_e": {"Ta1": 1.66, "F2": -0.73, "F3": -0.67, "F4": -0.73, "N5": -1.09, "H6": 0.37, "H7": 0.43, "H8": 0.39}, "work_function_eV": {"clean": 4.28, "with_it": 3.62}, "d_band_centre_of_the_bonded_atoms_when_clean_eV": 0.9, "largest_move_of_a_slab_atom_Å": 0.23, "wavenumbers_cm-1": "54i 63 80 85 96 118 127 165 197 203 217 331 352 440 482 598 620 631 1207 1578 1593 3315 3408 3440", "structure_Å": "Ta1 0.00 0.00 1.31; F2 -0.80 2.59 1.48; F3 1.26 0.97 2.34; F4 -0.86 -1.86 1.52; N5 -1.73 0.41 2.79; H6 -1.45 0.39 3.78; H7 -2.07 1.35 2.58; H8 -2.50 -0.25 2.67; Ta(s) 0.89 0.32 -1.28; Ta(s) -2.50 0.27 -0.83; Ta(s) -0.37 2.86 -0.43; Ta(s) -0.42 -2.31 -0.53; N(s) 1.27 -1.21 0.20"}}, "run_times": ["a search for a fragment's poses with the learned potential PET-MAD (104 atoms): 971 s on 16 vCPUs (Intel Xeon).", "a search for a step's saddles with the learned potential PET-MAD (104 atoms): 684 s on 16 vCPUs (AMD EPYC).", "rev-vdW-DF2 search for a saddle and its ends in our DFT code, with the learned potential PET-MAD choosing the steps, 2 runs (104 atoms): 801 to 2,615 s each on 16 vCPUs (AMD EPYC, Intel Xeon).", "rev-vdW-DF2 relaxation of a slab in our DFT code (96 atoms): 72 s on 16 vCPUs (AMD EPYC).", "rev-vdW-DF2 single point on a slab in our DFT code, with a search for lower electronic states, 3 runs (96 to 104 atoms): 51 to 2,083 s each on 16 vCPUs (Intel Xeon).", "r²SCAN+rVV10 single point on a slab in our DFT code, with a search for lower electronic states, 2 runs (96 to 104 atoms): 362 to 514 s each on 16 vCPUs (AMD EPYC, Intel Xeon).", "optB88-vdW single point on a slab in our DFT code, with a search for lower electronic states, 2 runs (96 to 104 atoms): 78 to 91 s each on 16 vCPUs (AMD EPYC).", "RPBE single point on a slab in our DFT code, with a search for lower electronic states, 2 runs (96 to 104 atoms): 153 to 167 s each on 16 vCPUs (Intel Xeon).", "searches for saddles and their ends with a learned potential, and not DFT (104 atoms): 53 s on one shared H100.", "rev-vdW-DF2 force constants of an adsorbate by finite differences in our DFT code, 2 runs (104 atoms): 699 to 1,327 s each on 16 vCPUs (AMD EPYC, Intel Xeon)."]}